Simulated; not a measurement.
{"formula": "Ag2Mg2SeO6", "space_group": "C2/m", "property": "refractive index and optical absorption", "method": {"name": "r²SCAN by independent particles, moved to HSE06's gap, without excitons, local fields, phonons or spin–orbit coupling", "program": "dft", "known_error": "In our tests on 54 crystals with direct gaps over 1.2 eV, it missed the refractive index measured below the gap by 3% on average, while Abbe numbers were about a quarter too high, and absorption near the edge was often only half the measured."}, "notes": ["The onsets share the error of HSE06's gap. In our tests on 80 compounds of Cu or Ag, HSE06 missed the measured gap by 0.35 eV on average, and was usually too narrow.", "The remaining notes are on the crystal's structure and ground state.", "r²SCAN puts Cu's and Ag's filled d levels too high, so such a compound's gap is typically 0.8 to 1.5 eV too narrow, and can close."], "values": {"refractive_index_at_long_wavelengths": 1.94, "electronic_permittivity": 3.76, "refractive_index_at_589_nm": 1.99, "refractive_index_at_589_nm_by_polarisation": {"at 14° from a": 1.96, "at 10° from c": 2.01, "along b": 2.01}, "birefringence_at_long_wavelengths": 0.038, "birefringence_at_589_nm": 0.047, "abbe_number": null, "onset_of_direct_absorption_at_1_per_μm_eV": 3.81, "onset_above_band_gap_eV": 1.46, "onset_of_direct_absorption_at_10_per_μm_eV": 4.42, "direct_absorption_at_589_nm_per_μm": 0, "efficiency_of_an_ideal_solar_cell_0.5_μm_thick_by_direct_absorption_percent": 3.9}, "structure": {"cell": {"a": 5.136, "b": 8.961, "c": 6.12, "beta": 93.85}, "sites": [["Ag", "4g", 0, 0.1594, 0], ["Mg", "4h", 0, 0.3359, 0.5], ["Se", "2c", 0, 0, 0.5], ["O", "4i", 0.3008, 0, 0.6583], ["O", "8j", 0.1342, 0.1503, 0.3348]], "relaxed_in": "r²SCAN", "starting_structure": "a calculated one from the Alexandria database"}, "ground_state": {"method": "r²SCAN", "program": "dft", "energy_above_hull_meV_per_atom": 37, "magnetic_order": "none"}, "notes_on_the_results": {"notes": ["Every transition is moved up by 1.08 eV, which makes the least direct gap 2.58 eV, as in HSE06. The band gap in HSE06 is 2.35 eV, and without phonons nothing is absorbed between the two.", "The transition across r²SCAN's least direct gap, at Γ, is weak: its Kane energy 2|p|²/m is 0.08 eV, as a mean over polarisations. The first transition at that point whose mean Kane energy is 1 eV or more lies 1.79 eV higher.", "Direct absorption that is under 1 per μm, but can still matter in a thick piece, begins at the least direct gap of 2.58 eV.", "Some polarisation reaches 1 per μm at 2.67 eV, and at 4.04 eV all of them do, a spread of 1.37 eV. The first polarisation lies along b and the last at 37° from a, 90° apart.", "Up to 10 eV, the mean ε₂, smoothed, has a peak of 4.2 at 6.7 eV.", "The mean index rises by 0.0503 from 656 to 486 nm, for an Abbe number of 19.7, which doesn't count, since the crystal absorbs at or near those wavelengths.", "Sunlight (AM1.5G) offers 8.2 mA/cm² above the band gap of 2.35 eV, of which a film 500 nm thick on a mirror, with no reflection at its front, absorbs 2.1 by direct transitions. With only the radiative loss of a perfect absorber with that gap, a film's efficiency would be 3.9%."]}, "run_times": {"this_property": ["HSE06 single point with band energies (11 atoms, 108 k-points, bands at 1 k-point): 26 s on 16 vCPUs (AMD EPYC).", "r²SCAN single point with independent-particle optics, 2 runs (11 atoms, 120 k-points): 14 s (1 k-point for the optics, 15 empty bands) and 2.7 min (32 empty bands) on 4 vCPUs (AMD EPYC).", "Together these used 19 vCPU-minutes."]}}